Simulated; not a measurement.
{"material": "amorphous Nb₀.₆Si₀.₄O₂.₃ on GaN", "family": "amorphous insulators on GaN and silicon carbide", "design": {"channel": "GaN", "host": "Nb", "guest": "Si", "share": 0.4, "nitrogen": 0}, "what": "one periodic stack of amorphous Nb₀.₆Si₀.₄O₂.₃ and GaN(0001), with two interfaces", "formula": "Ga120Nb20H18N120O85Si13", "method": "Quenched from the melt with the learned potential PET-MAD, and partly relaxed in r²SCAN with the channel's inner planes held. The barriers use this stack's line-up, HSE06 edges for the channel, and dielectric-dependent PBE0 edges for the vibrating glass. The channel is two mirrored halves, whose backs are capped with hydrogen and face each other across a gap.", "check_against_measurements": {"summary": "Barriers for holes were compared with 18 photoemission values from three groups, mostly of simple oxides on GaN. A change of insulator within one group's values was 0.63 eV off, against 1.03 eV for predicting no change, but among the metal oxides alone it was hardly better than predicting no change. Barriers for electrons failed the same check (1.6 eV off, no better than no change), and oxynitrides, the interface's own dipole and the other properties are unchecked.", "properties": {"barrier for holes": {"bar": "missed, with an error in a change of 0.63 eV, where 0.5 was allowed and predicting no change gives 1.03", "least_change_taken_as_resolved": "0.65 eV"}}, "failed": {"barrier for electrons": "an error in a change of 1.63 eV, against a bar of 0.50 and 1.60 for predicting no change"}}, "known_limit": "Against 12 measured cases on GaN and SiC, ten of this method's conduction edges were within about 0.8 eV, as often high as low. MgO's was about 3 eV too low, and that of an oxide of Al and Ti 1.5 eV too high. So a change in the barrier for electrons between insulators was no better than predicting none.", "caveats": ["By our own rule, a cell is partly crystallised if its cations' strongest Bragg peak is over half a perfect crystal's. Glassy ones have 0.15 to 0.4 of it, and some lie between.", "The hybrid's gaps of these glasses can miss those of real films by about 2 eV either way. Silica's is 9.9 eV against a measured 8.9 (Afanas'ev and Stesmans, 2000), and MgO's barriers on GaN are 2.3 eV for holes and 0.1 for electrons, against a measured 1.2 and 2.8 (Supardan and colleagues, 2019)."], "quench_ps": 14.1, "partly_crystallised": false, "strongest_bragg_peak_of_the_cations": 0.226, "barriers_ev": {"electrons": 0.583, "holes": 2.4}, "r2scan_gap_at_one_k_point_ev": 2.142, "largest_force_left_ev_angstrom": 0.098, "structure_from_learned_potential": {"lattice_angstrom": [[9.567, 5.524, 0.0], [-9.567, 5.524, 0.0], [0.0, 0.0, 46.9]], "sites_fractional": [["Ga", 0.0009, 0.5025, 0.5986], ["Ga", 0.1678, 0.836, 0.5977], ["Ga", 0.9946, 0.9981, 0.5969], ["Ga", 0.1705, 0.3416, 0.5964], ["Ga", 0.3297, 0.6677, 0.5973], ["Ga", 0.3374, 0.1676, 0.5998], ["Ga", 0.5015, 0.5031, 0.5969], ["Ga", 0.6608, 0.8358, 0.6006], ["Ga", 0.5012, 0.0045, 0.5957], ["Ga", 0.6703, 0.3435, 0.5998], ["Ga", 0.8382, 0.6724, 0.596], ["Ga", 0.8426, 0.1743, 0.6001], ["N", 0.164, 0.6682, 0.5841], ["N", 0.3337, 0.0024, 0.5838], ["N", 0.168, 0.1679, 0.5863], ["N", 0.3379, 0.5062, 0.5834], ["N", 0.4999, 0.8359, 0.5836], ["N", 0.5007, 0.3355, 0.5849], ["N", 0.6702, 0.6742, 0.5856], ["N", 0.8269, 0.0012, 0.5853], ["N", 0.6723, 0.1747, 0.5867], ["N", 0.835, 0.5046, 0.5835], ["N", 0.0026, 0.8359, 0.5824], ["N", 0.0012, 0.3382, 0.5834], ["Ga", 0.1657, 0.6666, 0.5429], ["Ga", 0.3328, 0.0001, 0.5427], ["Ga", 0.1673, 0.1665, 0.5436], ["Ga", 0.334, 0.5012, 0.5424], ["Ga", 0.5004, 0.8333, 0.5427], ["Ga", 0.5003, 0.3331, 0.5433], ["Ga", 0.6675, 0.6687, 0.5433], ["Ga", 0.8314, 0.9999, 0.5436], ["Ga", 0.6688, 0.1689, 0.5439], ["Ga", 0.8338, 0.5003, 0.5428], ["Ga", 0.0005, 0.8333, 0.542], ["Ga", 0.9994, 0.334, 0.5427], ["N", 0.0, 0.5, 0.5292], ["N", 0.1667, 0.8333, 0.5292], ["N", 0.0, 0.0, 0.5292], ["N", 0.1667, 0.3333, 0.5292], ["N", 0.3333, 0.6667, 0.5292], ["N", 0.3333, 0.1667, 0.5292], ["N", 0.5, 0.5, 0.5292], ["N", 0.6667, 0.8333, 0.5292], ["N", 0.5, 0.0, 0.5292], ["N", 0.6667, 0.3333, 0.5292], ["N", 0.8333, 0.6667, 0.5292], ["N", 0.8333, 0.1667, 0.5292], ["Ga", 0.0, 0.5, 0.4875], ["Ga", 0.1667, 0.8333, 0.4875], ["Ga", 0.0, 0.0, 0.4875], ["Ga", 0.1667, 0.3333, 0.4875], ["Ga", 0.3333, 0.6667, 0.4875], ["Ga", 0.3333, 0.1667, 0.4875], ["Ga", 0.5, 0.5, 0.4875], ["Ga", 0.6667, 0.8333, 0.4875], ["Ga", 0.5, 0.0, 0.4875], ["Ga", 0.6667, 0.3333, 0.4875], ["Ga", 0.8333, 0.6667, 0.4875], ["Ga", 0.8333, 0.1667, 0.4875], ["N", 0.1667, 0.6667, 0.4738], ["N", 0.3333, 1.0, 0.4738], ["N", 0.1667, 0.1667, 0.4738], ["N", 0.3333, 0.5, 0.4738], ["N", 0.5, 0.8333, 0.4738], ["N", 0.5, 0.3333, 0.4738], ["N", 0.6667, 0.6667, 0.4738], ["N", 0.8333, 1.0, 0.4738], ["N", 0.6667, 0.1667, 0.4738], ["N", 0.8333, 0.5, 0.4738], ["N", 0.0, 0.8333, 0.4738], ["N", 1.0, 0.3333, 0.4738], ["Ga", 0.1667, 0.6667, 0.4321], ["Ga", 0.3333, 1.0, 0.4321], ["Ga", 0.1667, 0.1667, 0.4321], ["Ga", 0.3333, 0.5, 0.4321], ["Ga", 0.5, 0.8333, 0.4321], ["Ga", 0.5, 0.3333, 0.4321], ["Ga", 0.6667, 0.6667, 0.4321], ["Ga", 0.8333, 1.0, 0.4321], ["Ga", 0.6667, 0.1667, 0.4321], ["Ga", 0.8333, 0.5, 0.4321], ["Ga", 0.0, 0.8333, 0.4321], ["Ga", 1.0, 0.3333, 0.4321], ["N", 0.0, 0.5, 0.4185], ["N", 0.1667, 0.8333, 0.4185], ["N", 0.0, 0.0, 0.4185], ["N", 0.1667, 0.3333, 0.4185], ["N", 0.3333, 0.6667, 0.4185], ["N", 0.3333, 0.1667, 0.4185], ["N", 0.5, 0.5, 0.4185], ["N", 0.6667, 0.8333, 0.4185], ["N", 0.5, 0.0, 0.4185], ["N", 0.6667, 0.3333, 0.4185], ["N", 0.8333, 0.6667, 0.4185], ["N", 0.8333, 0.1667, 0.4185], ["Ga", 0.0, 0.5, 0.3767], ["Ga", 0.1667, 0.8333, 0.3767], ["Ga", 0.0, 0.0, 0.3767], ["Ga", 0.1667, 0.3333, 0.3767], ["Ga", 0.3333, 0.6667, 0.3767], ["Ga", 0.3333, 0.1667, 0.3767], ["Ga", 0.5, 0.5, 0.3767], ["Ga", 0.6667, 0.8333, 0.3767], ["Ga", 0.5, 0.0, 0.3767], ["Ga", 0.6667, 0.3333, 0.3767], ["Ga", 0.8333, 0.6667, 0.3767], ["Ga", 0.8333, 0.1667, 0.3767], ["N", 0.1667, 0.6667, 0.3631], ["N", 0.3333, 1.0, 0.3631], ["N", 0.1667, 0.1667, 0.3631], ["N", 0.3333, 0.5, 0.3631], ["N", 0.5, 0.8333, 0.3631], ["N", 0.5, 0.3333, 0.3631], ["N", 0.6667, 0.6667, 0.3631], ["N", 0.8333, 1.0, 0.3631], ["N", 0.6667, 0.1667, 0.3631], ["N", 0.8333, 0.5, 0.3631], ["N", 0.0, 0.8333, 0.3631], ["N", 1.0, 0.3333, 0.3631], ["H", 0.3333, 1.0, 0.3413], ["H", 0.1667, 0.1667, 0.3413], ["H", 0.3333, 0.5, 0.3413], ["H", 0.5, 0.8333, 0.3413], ["H", 0.6667, 0.6667, 0.3413], ["H", 0.6667, 0.1667, 0.3413], ["H", 0.8333, 0.5, 0.3413], ["H", 0.0, 0.8333, 0.3413], ["H", 1.0, 0.3333, 0.3413], ["Ga", 0.0012, 0.5032, 0.9986], ["Ga", 0.1622, 0.829, 0.0006], ["Ga", 0.9954, 0.9965, 0.9976], ["Ga", 0.1666, 0.3332, 0.9999], ["Ga", 0.3331, 0.6681, 0.9999], ["Ga", 0.3282, 0.1646, 0.0022], ["Ga", 0.4979, 0.5049, 0.9986], ["Ga", 0.6661, 0.8345, 0.0], ["Ga", 0.5003, 0.0001, 0.0003], ["Ga", 0.6679, 0.3293, 0.0007], ["Ga", 0.8232, 0.658, 0.0008], ["Ga", 0.8265, 0.1592, 0.0024], ["N", 0.1668, 0.6662, 0.0138], ["N", 0.3299, 0.9979, 0.0143], ["N", 0.1601, 0.1629, 0.0137], ["N", 0.3314, 0.5, 0.0141], ["N", 0.4996, 0.8357, 0.014], ["N", 0.4998, 0.3356, 0.0116], ["N", 0.6624, 0.6652, 0.0146], ["N", 0.8336, 0.9961, 0.0143], ["N", 0.6611, 0.165, 0.0157], ["N", 0.8331, 0.4963, 0.014], ["N", 0.9931, 0.8275, 0.0122], ["N", 0.997, 0.3324, 0.012], ["Ga", 0.1672, 0.6666, 0.0552], ["Ga", 0.3334, 0.9994, 0.0555], ["Ga", 0.1648, 0.1658, 0.0552], ["Ga", 0.3337, 0.5004, 0.0552], ["Ga", 0.5002, 0.8339, 0.0552], ["Ga", 0.5007, 0.3347, 0.0547], ["Ga", 0.6658, 0.6664, 0.0554], ["Ga", 0.8335, 0.9986, 0.0554], ["Ga", 0.6653, 0.1662, 0.0562], ["Ga", 0.8339, 0.4995, 0.0553], ["Ga", 0.9989, 0.833, 0.0546], ["Ga", 0.0, 0.3339, 0.0546], ["N", 0.0, 0.5, 0.069], ["N", 0.1667, 0.8333, 0.069], ["N", 0.0, 0.0, 0.069], ["N", 0.1667, 0.3333, 0.069], ["N", 0.3333, 0.6667, 0.069], ["N", 0.3333, 0.1667, 0.069], ["N", 0.5, 0.5, 0.069], ["N", 0.6667, 0.8333, 0.069], ["N", 0.5, 0.0, 0.069], ["N", 0.6667, 0.3333, 0.069], ["N", 0.8333, 0.6667, 0.069], ["N", 0.8333, 0.1667, 0.069], ["Ga", 0.0, 0.5, 0.1108], ["Ga", 0.1667, 0.8333, 0.1108], ["Ga", 0.0, 0.0, 0.1108], ["Ga", 0.1667, 0.3333, 0.1108], ["Ga", 0.3333, 0.6667, 0.1108], ["Ga", 0.3333, 0.1667, 0.1108], ["Ga", 0.5, 0.5, 0.1108], ["Ga", 0.6667, 0.8333, 0.1108], ["Ga", 0.5, 0.0, 0.1108], ["Ga", 0.6667, 0.3333, 0.1108], ["Ga", 0.8333, 0.6667, 0.1108], ["Ga", 0.8333, 0.1667, 0.1108], ["N", 0.1667, 0.6667, 0.1244], ["N", 0.3333, 1.0, 0.1244], ["N", 0.1667, 0.1667, 0.1244], ["N", 0.3333, 0.5, 0.1244], ["N", 0.5, 0.8333, 0.1244], ["N", 0.5, 0.3333, 0.1244], ["N", 0.6667, 0.6667, 0.1244], ["N", 0.8333, 1.0, 0.1244], ["N", 0.6667, 0.1667, 0.1244], ["N", 0.8333, 0.5, 0.1244], ["N", 0.0, 0.8333, 0.1244], ["N", 1.0, 0.3333, 0.1244], ["Ga", 0.1667, 0.6667, 0.1661], ["Ga", 0.3333, 1.0, 0.1661], ["Ga", 0.1667, 0.1667, 0.1661], ["Ga", 0.3333, 0.5, 0.1661], ["Ga", 0.5, 0.8333, 0.1661], ["Ga", 0.5, 0.3333, 0.1661], ["Ga", 0.6667, 0.6667, 0.1661], ["Ga", 0.8333, 1.0, 0.1661], ["Ga", 0.6667, 0.1667, 0.1661], ["Ga", 0.8333, 0.5, 0.1661], ["Ga", 0.0, 0.8333, 0.1661], ["Ga", 1.0, 0.3333, 0.1661], ["N", 0.0, 0.5, 0.1798], ["N", 0.1667, 0.8333, 0.1798], ["N", 0.0, 0.0, 0.1798], ["N", 0.1667, 0.3333, 0.1798], ["N", 0.3333, 0.6667, 0.1798], ["N", 0.3333, 0.1667, 0.1798], ["N", 0.5, 0.5, 0.1798], ["N", 0.6667, 0.8333, 0.1798], ["N", 0.5, 0.0, 0.1798], ["N", 0.6667, 0.3333, 0.1798], ["N", 0.8333, 0.6667, 0.1798], ["N", 0.8333, 0.1667, 0.1798], ["Ga", 0.0, 0.5, 0.2215], ["Ga", 0.1667, 0.8333, 0.2215], ["Ga", 0.0, 0.0, 0.2215], ["Ga", 0.1667, 0.3333, 0.2215], ["Ga", 0.3333, 0.6667, 0.2215], ["Ga", 0.3333, 0.1667, 0.2215], ["Ga", 0.5, 0.5, 0.2215], ["Ga", 0.6667, 0.8333, 0.2215], ["Ga", 0.5, 0.0, 0.2215], ["Ga", 0.6667, 0.3333, 0.2215], ["Ga", 0.8333, 0.6667, 0.2215], ["Ga", 0.8333, 0.1667, 0.2215], ["N", 0.1667, 0.6667, 0.2352], ["N", 0.3333, 1.0, 0.2352], ["N", 0.1667, 0.1667, 0.2352], ["N", 0.3333, 0.5, 0.2352], ["N", 0.5, 0.8333, 0.2352], ["N", 0.5, 0.3333, 0.2352], ["N", 0.6667, 0.6667, 0.2352], ["N", 0.8333, 1.0, 0.2352], ["N", 0.6667, 0.1667, 0.2352], ["N", 0.8333, 0.5, 0.2352], ["N", 0.0, 0.8333, 0.2352], ["N", 1.0, 0.3333, 0.2352], ["H", 0.3333, 1.0, 0.2569], ["H", 0.1667, 0.1667, 0.2569], ["H", 0.3333, 0.5, 0.2569], ["H", 0.5, 0.8333, 0.2569], ["H", 0.6667, 0.6667, 0.2569], ["H", 0.6667, 0.1667, 0.2569], ["H", 0.8333, 0.5, 0.2569], ["H", 0.0, 0.8333, 0.2569], ["H", 1.0, 0.3333, 0.2569], ["Nb", 0.9295, 0.9001, 0.8618], ["O", 0.8818, 0.0404, 0.8624], ["O", 0.5739, 0.1891, 0.6819], ["O", 0.1645, 0.2344, 0.7193], ["O", 0.6766, 0.146, 0.9149], ["O", 0.4235, 0.6316, 0.6871], ["Nb", 0.4187, 0.0706, 0.6674], ["Nb", 0.8789, 0.5964, 0.8187], ["Nb", 0.312, 0.2349, 0.7856], ["O", 0.9473, 0.9374, 0.8188], ["O", 0.6985, 0.4341, 0.8236], ["O", 0.0902, 0.7385, 0.8025], ["O", 0.4884, 0.9818, 0.6353], ["O", 0.8453, 0.6937, 0.7907], ["O", 0.173, 0.3849, 0.6336], ["O", 0.746, 0.0965, 0.9676], ["Si", 0.8397, 0.3946, 0.7514], ["O", 0.9275, 0.0188, 0.7101], ["O", 0.1093, 0.1656, 0.6624], ["O", 0.9145, 0.315, 0.9388], ["O", 0.9399, 0.928, 0.6326], ["O", 0.701, 0.4012, 0.6371], ["O", 0.8991, 0.1868, 0.6376], ["O", 0.481, 0.5223, 0.9578], ["O", 0.4121, 0.0681, 0.8543], ["O", 0.456, 0.501, 0.8553], ["O", 0.2892, 0.9785, 0.9034], ["O", 0.4601, 0.1993, 0.788], ["Nb", 0.3034, 0.3211, 0.9334], ["O", 0.731, 0.7794, 0.6804], ["O", 0.6624, 0.5714, 0.9041], ["Si", 0.5176, 0.0149, 0.843], ["O", 0.8527, 0.4382, 0.7863], ["O", 0.4668, 0.0077, 0.9608], ["O", 0.1641, 0.3581, 0.8546], ["Si", 0.749, 0.207, 0.9455], ["Nb", 0.2359, 0.7208, 0.8276], ["O", 0.4219, 0.8747, 0.8239], ["Nb", 0.5661, 0.6202, 0.6685], ["O", 0.6373, 0.137, 0.8228], ["Si", 0.9873, 0.0252, 0.926], ["O", 0.0179, 0.537, 0.8385], ["O", 0.0837, 0.5238, 0.9051], ["Nb", 0.0907, 0.3571, 0.7231], ["O", 0.2021, 0.8191, 0.8561], ["Nb", 0.6537, 0.2757, 0.798], ["O", 0.7974, 0.692, 0.7251], ["O", 0.6985, 0.2343, 0.7632], ["O", 0.4862, 0.319, 0.9277], ["Nb", 0.7755, 0.8534, 0.719], ["O", 0.9501, 0.8993, 0.9025], ["O", 0.9771, 0.5029, 0.6375], ["Nb", 0.1189, 0.0763, 0.6941], ["Nb", 0.9616, 0.8954, 0.7818], ["Nb", 0.3068, 0.5269, 0.7713], ["O", 0.0234, 0.5607, 0.9612], ["Nb", 0.1354, 0.725, 0.7596], ["O", 0.997, 0.5642, 0.7451], ["Si", 0.4959, 0.6804, 0.949], ["O", 0.6069, 0.9916, 0.8672], ["O", 0.1749, 0.853, 0.9609], ["O", 0.8287, 0.9051, 0.7609], ["O", 0.9792, 0.9833, 0.9588], ["O", 0.4612, 0.6792, 0.7517], ["Nb", 0.5593, 0.6316, 0.8848], ["Si", 0.4544, 0.8289, 0.6487], ["Si", 0.2579, 0.9746, 0.8694], ["O", 0.6877, 0.305, 0.9604], ["O", 0.1358, 0.0066, 0.861], ["Si", 0.7499, 0.5423, 0.7092], ["O", 0.3837, 0.161, 0.6375], ["O", 0.6418, 0.796, 0.9624], ["O", 0.7054, 0.7725, 0.866], ["O", 0.263, 0.6186, 0.8559], ["O", 0.074, 0.8509, 0.754], ["Si", 0.8489, 0.5149, 0.6501], ["O", 0.1411, 0.0858, 0.7762], ["O", 0.8531, 0.5415, 0.6843], ["O", 0.5111, 0.7142, 0.9145], ["O", 0.8363, 0.4801, 0.9176], ["O", 0.6028, 0.5046, 0.693], ["O", 0.2863, 0.0721, 0.6957], ["O", 0.3057, 0.1482, 0.9624], ["O", 0.5104, 0.5197, 0.6357], ["O", 0.5872, 0.8053, 0.6399], ["O", 0.7492, 0.5809, 0.965], ["Si", 0.3129, 0.4187, 0.838], ["O", 0.868, 0.0664, 0.9169], ["Nb", 0.3162, 0.0026, 0.9437], ["O", 0.2356, 0.5447, 0.7272], ["O", 0.4223, 0.8671, 0.6812], ["Si", 0.0004, 0.8395, 0.648], ["O", 0.0222, 0.8794, 0.6814], ["O", 0.3004, 0.2783, 0.8233], ["O", 0.3591, 0.6781, 0.9614], ["O", 0.6145, 0.8745, 0.7192], ["O", 0.1481, 0.862, 0.636], ["Nb", 0.6727, 0.462, 0.935], ["Nb", 0.4168, 0.7489, 0.7178], ["O", 0.3185, 0.7017, 0.635], ["O", 0.3881, 0.3998, 0.7656], ["O", 0.912, 0.3145, 0.735], ["Nb", 0.0756, 0.4587, 0.8677], ["O", 0.3429, 0.4465, 0.9062], ["O", 0.0461, 0.343, 0.6838], ["O", 0.8739, 0.6741, 0.638], ["O", 0.1361, 0.3659, 0.7663], ["O", 0.3348, 0.5208, 0.8112], ["O", 0.737, 0.4335, 0.7333], ["O", 0.1963, 0.3422, 0.9615], ["O", 0.8962, 0.7096, 0.849], ["Nb", 0.7839, 0.1076, 0.8863], ["O", 0.2976, 0.8078, 0.7352], ["Si", 0.0479, 0.2749, 0.653], ["Si", 0.9718, 0.4783, 0.9319], ["O", 0.1447, 0.1528, 0.9179], ["O", 0.2428, 0.6597, 0.7855], ["O", 0.8949, 0.2911, 0.8725]]}, "structure_after_r2scan": {"lattice_angstrom": [[9.567, 5.524, 0.0], [-9.567, 5.524, 0.0], [0.0, 0.0, 46.9]], "sites_fractional": [["Ga", 0.0012, 0.5009, 0.5984], ["Ga", 0.168, 0.8348, 0.5975], ["Ga", 0.9946, 0.9956, 0.5969], ["Ga", 0.1707, 0.3393, 0.5967], ["Ga", 0.3297, 0.6664, 0.5972], ["Ga", 0.338, 0.1657, 0.5998], ["Ga", 0.5016, 0.501, 0.5967], ["Ga", 0.6614, 0.833, 0.6004], ["Ga", 0.502, 0.0024, 0.5957], ["Ga", 0.6705, 0.3409, 0.5995], ["Ga", 0.8383, 0.67, 0.5958], ["Ga", 0.8431, 0.172, 0.6001], ["N", 0.1644, 0.6671, 0.5841], ["N", 0.3346, 0.0008, 0.5839], ["N", 0.1682, 0.1659, 0.5865], ["N", 0.3377, 0.5044, 0.5837], ["N", 0.5005, 0.834, 0.5837], ["N", 0.5011, 0.3336, 0.5849], ["N", 0.6704, 0.6718, 0.5855], ["N", 0.8275, 0.9993, 0.5853], ["N", 0.673, 0.1727, 0.5867], ["N", 0.8354, 0.5029, 0.5835], ["N", 0.0025, 0.8338, 0.5824], ["N", 0.0021, 0.3368, 0.5837], ["Ga", 0.1657, 0.6665, 0.5429], ["Ga", 0.3329, 1.0, 0.5427], ["Ga", 0.1674, 0.1663, 0.5436], ["Ga", 0.3338, 0.5009, 0.5424], ["Ga", 0.5004, 0.8331, 0.5426], ["Ga", 0.5003, 0.3328, 0.5432], ["Ga", 0.6676, 0.6684, 0.5431], ["Ga", 0.8315, 0.9997, 0.5435], ["Ga", 0.6688, 0.1686, 0.5438], ["Ga", 0.8339, 0.5001, 0.5426], ["Ga", 0.0006, 0.8332, 0.5419], ["Ga", 0.9997, 0.3339, 0.5428], ["N", 0.0, 0.5, 0.5292], ["N", 0.1667, 0.8333, 0.5292], ["N", 0.0, 0.0, 0.5292], ["N", 0.1667, 0.3333, 0.5292], ["N", 0.3333, 0.6667, 0.5292], ["N", 0.3333, 0.1667, 0.5292], ["N", 0.5, 0.5, 0.5292], ["N", 0.6667, 0.8333, 0.5292], ["N", 0.5, 0.0, 0.5292], ["N", 0.6667, 0.3333, 0.5292], ["N", 0.8333, 0.6667, 0.5292], ["N", 0.8333, 0.1667, 0.5292], ["Ga", 0.0, 0.5, 0.4875], ["Ga", 0.1667, 0.8333, 0.4875], ["Ga", 0.0, 0.0, 0.4875], ["Ga", 0.1667, 0.3333, 0.4875], ["Ga", 0.3333, 0.6667, 0.4875], ["Ga", 0.3333, 0.1667, 0.4875], ["Ga", 0.5, 0.5, 0.4875], ["Ga", 0.6667, 0.8333, 0.4875], ["Ga", 0.5, 0.0, 0.4875], ["Ga", 0.6667, 0.3333, 0.4875], ["Ga", 0.8333, 0.6667, 0.4875], ["Ga", 0.8333, 0.1667, 0.4875], ["N", 0.1667, 0.6667, 0.4738], ["N", 0.3333, 1.0, 0.4738], ["N", 0.1667, 0.1667, 0.4738], ["N", 0.3333, 0.5, 0.4738], ["N", 0.5, 0.8333, 0.4738], ["N", 0.5, 0.3333, 0.4738], ["N", 0.6667, 0.6667, 0.4738], ["N", 0.8333, 1.0, 0.4738], ["N", 0.6667, 0.1667, 0.4738], ["N", 0.8333, 0.5, 0.4738], ["N", 0.0, 0.8333, 0.4738], ["N", 1.0, 0.3333, 0.4738], ["Ga", 0.1667, 0.6667, 0.4321], ["Ga", 0.3333, 1.0, 0.4321], ["Ga", 0.1667, 0.1667, 0.4321], ["Ga", 0.3333, 0.5, 0.4321], ["Ga", 0.5, 0.8333, 0.4321], ["Ga", 0.5, 0.3333, 0.4321], ["Ga", 0.6667, 0.6667, 0.4321], ["Ga", 0.8333, 1.0, 0.4321], ["Ga", 0.6667, 0.1667, 0.4321], ["Ga", 0.8333, 0.5, 0.4321], ["Ga", 0.0, 0.8333, 0.4321], ["Ga", 1.0, 0.3333, 0.4321], ["N", 0.0, 0.5, 0.4185], ["N", 0.1667, 0.8333, 0.4185], ["N", 0.0, 0.0, 0.4185], ["N", 0.1667, 0.3333, 0.4185], ["N", 0.3333, 0.6667, 0.4185], ["N", 0.3333, 0.1667, 0.4185], ["N", 0.5, 0.5, 0.4185], ["N", 0.6667, 0.8333, 0.4185], ["N", 0.5, 0.0, 0.4185], ["N", 0.6667, 0.3333, 0.4185], ["N", 0.8333, 0.6667, 0.4185], ["N", 0.8333, 0.1667, 0.4185], ["Ga", 0.0, 0.5, 0.3767], ["Ga", 0.1667, 0.8333, 0.3767], ["Ga", 0.0, 0.0, 0.3767], ["Ga", 0.1667, 0.3333, 0.3767], ["Ga", 0.3333, 0.6667, 0.3767], ["Ga", 0.3333, 0.1667, 0.3767], ["Ga", 0.5, 0.5, 0.3767], ["Ga", 0.6667, 0.8333, 0.3767], ["Ga", 0.5, 0.0, 0.3767], ["Ga", 0.6667, 0.3333, 0.3767], ["Ga", 0.8333, 0.6667, 0.3767], ["Ga", 0.8333, 0.1667, 0.3767], ["N", 0.1667, 0.6667, 0.3631], ["N", 0.3333, 1.0, 0.3631], ["N", 0.1667, 0.1667, 0.3631], ["N", 0.3333, 0.5, 0.3631], ["N", 0.5, 0.8333, 0.3631], ["N", 0.5, 0.3333, 0.3631], ["N", 0.6667, 0.6667, 0.3631], ["N", 0.8333, 1.0, 0.3631], ["N", 0.6667, 0.1667, 0.3631], ["N", 0.8333, 0.5, 0.3631], ["N", 0.0, 0.8333, 0.3631], ["N", 1.0, 0.3333, 0.3631], ["H", 0.3333, 1.0, 0.3413], ["H", 0.1667, 0.1667, 0.3413], ["H", 0.3333, 0.5, 0.3413], ["H", 0.5, 0.8333, 0.3413], ["H", 0.6667, 0.6667, 0.3413], ["H", 0.6667, 0.1667, 0.3413], ["H", 0.8333, 0.5, 0.3413], ["H", 0.0, 0.8333, 0.3413], ["H", 1.0, 0.3333, 0.3413], ["Ga", 0.0029, 0.5036, 0.9997], ["Ga", 0.1642, 0.8293, 0.0006], ["Ga", 0.9977, 0.9966, 0.9982], ["Ga", 0.1687, 0.3331, 0.9997], ["Ga", 0.3352, 0.6678, 0.9999], ["Ga", 0.3293, 0.1637, 0.002], ["Ga", 0.4996, 0.504, 0.999], ["Ga", 0.6675, 0.8342, 0.0001], ["Ga", 0.5016, 1.0, 0.0002], ["Ga", 0.6696, 0.3291, 0.0013], ["Ga", 0.8249, 0.658, 0.0007], ["Ga", 0.8276, 0.1582, 0.0027], ["N", 0.1697, 0.6673, 0.014], ["N", 0.3315, 0.9978, 0.0142], ["N", 0.1621, 0.1631, 0.0138], ["N", 0.3331, 0.4996, 0.0141], ["N", 0.5011, 0.8358, 0.014], ["N", 0.501, 0.3348, 0.0117], ["N", 0.664, 0.6647, 0.0146], ["N", 0.8352, 0.9955, 0.0144], ["N", 0.6622, 0.1645, 0.0159], ["N", 0.8341, 0.4965, 0.0143], ["N", 0.9951, 0.8275, 0.0122], ["N", 0.9988, 0.3319, 0.012], ["Ga", 0.1678, 0.6671, 0.0554], ["Ga", 0.3336, 0.9994, 0.0555], ["Ga", 0.1651, 0.1659, 0.0552], ["Ga", 0.3337, 0.5003, 0.0552], ["Ga", 0.5003, 0.8339, 0.0552], ["Ga", 0.5006, 0.3345, 0.0548], ["Ga", 0.666, 0.6664, 0.0555], ["Ga", 0.8336, 0.9984, 0.0555], ["Ga", 0.6652, 0.166, 0.0564], ["Ga", 0.8338, 0.4998, 0.0556], ["Ga", 0.9991, 0.8328, 0.0547], ["Ga", 0.0004, 0.3337, 0.0547], ["N", 0.0, 0.5, 0.069], ["N", 0.1667, 0.8333, 0.069], ["N", 0.0, 0.0, 0.069], ["N", 0.1667, 0.3333, 0.069], ["N", 0.3333, 0.6667, 0.069], ["N", 0.3333, 0.1667, 0.069], ["N", 0.5, 0.5, 0.069], ["N", 0.6667, 0.8333, 0.069], ["N", 0.5, 0.0, 0.069], ["N", 0.6667, 0.3333, 0.069], ["N", 0.8333, 0.6667, 0.069], ["N", 0.8333, 0.1667, 0.069], ["Ga", 0.0, 0.5, 0.1108], ["Ga", 0.1667, 0.8333, 0.1108], ["Ga", 0.0, 0.0, 0.1108], ["Ga", 0.1667, 0.3333, 0.1108], ["Ga", 0.3333, 0.6667, 0.1108], ["Ga", 0.3333, 0.1667, 0.1108], ["Ga", 0.5, 0.5, 0.1108], ["Ga", 0.6667, 0.8333, 0.1108], ["Ga", 0.5, 0.0, 0.1108], ["Ga", 0.6667, 0.3333, 0.1108], ["Ga", 0.8333, 0.6667, 0.1108], ["Ga", 0.8333, 0.1667, 0.1108], ["N", 0.1667, 0.6667, 0.1244], ["N", 0.3333, 1.0, 0.1244], ["N", 0.1667, 0.1667, 0.1244], ["N", 0.3333, 0.5, 0.1244], ["N", 0.5, 0.8333, 0.1244], ["N", 0.5, 0.3333, 0.1244], ["N", 0.6667, 0.6667, 0.1244], ["N", 0.8333, 1.0, 0.1244], ["N", 0.6667, 0.1667, 0.1244], ["N", 0.8333, 0.5, 0.1244], ["N", 0.0, 0.8333, 0.1244], ["N", 1.0, 0.3333, 0.1244], ["Ga", 0.1667, 0.6667, 0.1661], ["Ga", 0.3333, 1.0, 0.1661], ["Ga", 0.1667, 0.1667, 0.1661], ["Ga", 0.3333, 0.5, 0.1661], ["Ga", 0.5, 0.8333, 0.1661], ["Ga", 0.5, 0.3333, 0.1661], ["Ga", 0.6667, 0.6667, 0.1661], ["Ga", 0.8333, 1.0, 0.1661], ["Ga", 0.6667, 0.1667, 0.1661], ["Ga", 0.8333, 0.5, 0.1661], ["Ga", 0.0, 0.8333, 0.1661], ["Ga", 1.0, 0.3333, 0.1661], ["N", 0.0, 0.5, 0.1798], ["N", 0.1667, 0.8333, 0.1798], ["N", 0.0, 0.0, 0.1798], ["N", 0.1667, 0.3333, 0.1798], ["N", 0.3333, 0.6667, 0.1798], ["N", 0.3333, 0.1667, 0.1798], ["N", 0.5, 0.5, 0.1798], ["N", 0.6667, 0.8333, 0.1798], ["N", 0.5, 0.0, 0.1798], ["N", 0.6667, 0.3333, 0.1798], ["N", 0.8333, 0.6667, 0.1798], ["N", 0.8333, 0.1667, 0.1798], ["Ga", 0.0, 0.5, 0.2215], ["Ga", 0.1667, 0.8333, 0.2215], ["Ga", 0.0, 0.0, 0.2215], ["Ga", 0.1667, 0.3333, 0.2215], ["Ga", 0.3333, 0.6667, 0.2215], ["Ga", 0.3333, 0.1667, 0.2215], ["Ga", 0.5, 0.5, 0.2215], ["Ga", 0.6667, 0.8333, 0.2215], ["Ga", 0.5, 0.0, 0.2215], ["Ga", 0.6667, 0.3333, 0.2215], ["Ga", 0.8333, 0.6667, 0.2215], ["Ga", 0.8333, 0.1667, 0.2215], ["N", 0.1667, 0.6667, 0.2352], ["N", 0.3333, 1.0, 0.2352], ["N", 0.1667, 0.1667, 0.2352], ["N", 0.3333, 0.5, 0.2352], ["N", 0.5, 0.8333, 0.2352], ["N", 0.5, 0.3333, 0.2352], ["N", 0.6667, 0.6667, 0.2352], ["N", 0.8333, 1.0, 0.2352], ["N", 0.6667, 0.1667, 0.2352], ["N", 0.8333, 0.5, 0.2352], ["N", 0.0, 0.8333, 0.2352], ["N", 1.0, 0.3333, 0.2352], ["H", 0.3333, 1.0, 0.2569], ["H", 0.1667, 0.1667, 0.2569], ["H", 0.3333, 0.5, 0.2569], ["H", 0.5, 0.8333, 0.2569], ["H", 0.6667, 0.6667, 0.2569], ["H", 0.6667, 0.1667, 0.2569], ["H", 0.8333, 0.5, 0.2569], ["H", 0.0, 0.8333, 0.2569], ["H", 1.0, 0.3333, 0.2569], ["Nb", 0.9278, 0.8887, 0.8632], ["O", 0.8871, 0.0336, 0.8638], ["O", 0.5724, 0.185, 0.682], ["O", 0.1619, 0.2249, 0.7202], ["O", 0.6823, 0.1454, 0.9155], ["O", 0.4186, 0.6185, 0.6873], ["Nb", 0.4193, 0.0653, 0.667], ["Nb", 0.8872, 0.5831, 0.8203], ["Nb", 0.309, 0.2259, 0.7885], ["O", 0.9378, 0.9211, 0.8199], ["O", 0.7079, 0.4168, 0.8262], ["O", 0.0922, 0.7078, 0.8027], ["O", 0.4902, 0.9768, 0.6353], ["O", 0.8525, 0.682, 0.7925], ["O", 0.1747, 0.375, 0.6345], ["O", 0.7431, 0.0911, 0.9683], ["Si", 0.834, 0.3805, 0.7519], ["O", 0.9287, 0.0057, 0.7124], ["O", 0.1038, 0.154, 0.6634], ["O", 0.9178, 0.3124, 0.9415], ["O", 0.9389, 0.9227, 0.6325], ["O", 0.7027, 0.3939, 0.6372], ["O", 0.8988, 0.1821, 0.6377], ["O", 0.4863, 0.5191, 0.9579], ["O", 0.4123, 0.0469, 0.8533], ["O", 0.4552, 0.5046, 0.8531], ["O", 0.2894, 0.9604, 0.9026], ["O", 0.4587, 0.1942, 0.7919], ["Nb", 0.3105, 0.3149, 0.9336], ["O", 0.7297, 0.7707, 0.6811], ["O", 0.6575, 0.5528, 0.9027], ["Si", 0.5205, 0.9949, 0.8432], ["O", 0.8507, 0.4216, 0.787], ["O", 0.4671, 0.0056, 0.9605], ["O", 0.1623, 0.3449, 0.8596], ["Si", 0.7508, 0.2041, 0.9464], ["Nb", 0.2436, 0.6927, 0.8275], ["O", 0.4296, 0.8486, 0.8255], ["Nb", 0.5643, 0.612, 0.6687], ["O", 0.6374, 0.1144, 0.8221], ["Si", 0.9938, 0.0235, 0.9265], ["O", 0.0248, 0.5216, 0.8395], ["O", 0.0905, 0.5189, 0.9083], ["Nb", 0.0853, 0.3447, 0.7236], ["O", 0.2058, 0.7996, 0.8539], ["Nb", 0.6545, 0.2614, 0.7996], ["O", 0.7976, 0.6816, 0.7255], ["O", 0.6891, 0.2224, 0.7636], ["O", 0.4902, 0.3105, 0.9292], ["Nb", 0.7727, 0.8412, 0.7198], ["O", 0.9525, 0.8941, 0.9039], ["O", 0.9793, 0.5001, 0.6374], ["Nb", 0.1177, 0.0659, 0.6948], ["Nb", 0.9561, 0.883, 0.7831], ["Nb", 0.3019, 0.5172, 0.7707], ["O", 0.0255, 0.5614, 0.9625], ["Nb", 0.1348, 0.7127, 0.76], ["O", 0.9948, 0.5505, 0.7461], ["Si", 0.4996, 0.6759, 0.9493], ["O", 0.6104, 0.9804, 0.8687], ["O", 0.1776, 0.8522, 0.9608], ["O", 0.82, 0.8861, 0.7621], ["O", 0.9854, 0.9842, 0.9594], ["O", 0.4613, 0.6608, 0.7502], ["Nb", 0.5571, 0.6206, 0.8848], ["Si", 0.4565, 0.8237, 0.6487], ["Si", 0.2579, 0.9517, 0.8685], ["O", 0.6905, 0.3036, 0.961], ["O", 0.1343, 0.9833, 0.8608], ["Si", 0.7488, 0.5327, 0.7092], ["O", 0.3839, 0.1569, 0.6376], ["O", 0.6445, 0.7939, 0.9626], ["O", 0.7106, 0.7626, 0.8671], ["O", 0.2671, 0.6081, 0.8609], ["O", 0.075, 0.8403, 0.7568], ["Si", 0.8497, 0.5096, 0.65], ["O", 0.1394, 0.0746, 0.7792], ["O", 0.8525, 0.5336, 0.6843], ["O", 0.5159, 0.7069, 0.9148], ["O", 0.8409, 0.4752, 0.9184], ["O", 0.6015, 0.4966, 0.6932], ["O", 0.2847, 0.0632, 0.6955], ["O", 0.3062, 0.1438, 0.9624], ["O", 0.5144, 0.5147, 0.6357], ["O", 0.5882, 0.7984, 0.6402], ["O", 0.7549, 0.582, 0.9645], ["Si", 0.3019, 0.4148, 0.8397], ["O", 0.877, 0.0687, 0.9181], ["Nb", 0.3175, 0.9991, 0.9428], ["O", 0.2322, 0.5327, 0.7284], ["O", 0.4261, 0.8597, 0.6813], ["Si", 0.999, 0.8341, 0.6478], ["O", 0.0186, 0.8709, 0.6814], ["O", 0.2912, 0.2749, 0.825], ["O", 0.3623, 0.6737, 0.9614], ["O", 0.6132, 0.8663, 0.7201], ["O", 0.1472, 0.8576, 0.636], ["Nb", 0.6773, 0.4587, 0.9353], ["Nb", 0.4164, 0.7394, 0.7176], ["O", 0.32, 0.697, 0.635], ["O", 0.3907, 0.3998, 0.771], ["O", 0.9058, 0.2987, 0.7357], ["Nb", 0.0804, 0.4528, 0.871], ["O", 0.3572, 0.4407, 0.9056], ["O", 0.0441, 0.3334, 0.6843], ["O", 0.8729, 0.6685, 0.6381], ["O", 0.1332, 0.3535, 0.7666], ["O", 0.2931, 0.5115, 0.814], ["O", 0.7356, 0.423, 0.7331], ["O", 0.2039, 0.3383, 0.9614], ["O", 0.9014, 0.6968, 0.8499], ["Nb", 0.7873, 0.1016, 0.8874], ["O", 0.2951, 0.7954, 0.7341], ["Si", 0.0469, 0.2657, 0.6534], ["Si", 0.9747, 0.4746, 0.9338], ["O", 0.1529, 0.1472, 0.9177], ["O", 0.2632, 0.6669, 0.7834], ["O", 0.8969, 0.285, 0.8745]]}, "definitions": "The barrier for holes is the channel's valence edge less the insulator's, and that for electrons is the insulator's conduction edge less the channel's. By our own rule, the glass's valence edge passes over one filled level for every 20 anions, which in oxides usually puts it 0.2 to 0.7 eV under the highest, and with nitrogen can put it further. Its conduction edge passes over up to as many empty levels that are spread over fewer than ten atoms.", "run_times": ["r²SCAN and HSE06 on the channel's crystal (4 atoms): 11 s on 16 vCPUs (Intel Xeon).", "melt, quench and vibrations of the glass with PET-MAD, 6 runs (99 atoms): 994 to 1,351 s each on 4 vCPUs (Intel Xeon).", "r²SCAN relaxation of the glass in the DFT code, 6 runs (99 atoms): 236 to 1,451 s each on 16 vCPUs (AMD EPYC, Intel Xeon).", "levels of the glass in the DFT code, once with HSE06 and twice with dielectric-dependent PBE0, 6 runs (99 atoms): 234 to 504 s each on 16 vCPUs (AMD EPYC, Intel Xeon).", "melt and quench of the insulator on the channel with PET-MAD, 10 runs (286 atoms): 634 to 1,940 s each on 16 vCPUs (AMD EPYC, Intel Xeon).", "r²SCAN relaxation of the stack in the DFT code, 10 runs (376 atoms): 416 to 824 s each on 16 vCPUs (AMD EPYC, Intel Xeon)."]}